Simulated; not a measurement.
{"formula": "KNa3Cd4F12", "space_group": "Im-3", "property": "relaxed structure and formation energy", "method": {"name": "r²SCAN", "program": "dft", "known_error": "On oxides and halides in our tests, it missed measured formation enthalpies by 0.07 eV per atom and volumes by 1% on average. Its competing phases and elements may have used any of our builds. Put on one zero, their energies agreed within 0.13 meV per atom in nine of ten, but about one magnetic run in fifty ended in another state."}, "notes": ["A learned potential took the relaxation's first steps, and DFT finished it. No distortion of lower symmetry was looked for, except any that an order of spins or orbitals brings, so the crystal may be unstable against one.", "The hull is built from a list of measured and predicted phases of these elements, in the same method. Most of those were relaxed by a learned potential and then loosely by DFT, which in a few left the potential's cell as it was.", "The formation energy is relative to bcc K, bcc Na, hcp Cd and F₂ molecules.", "Our list of phases has no other structure of this formula, so none was compared.", "The gap of a halide in r²SCAN is typically 25 to 35% too narrow, by our tests."], "structure": {"cell": {"a": 8.39}, "sites": [["K", "2a", 0, 0, 0], ["Na", "6b", 0, 0.5, 0.5], ["Cd", "8c", 0.25, 0.25, 0.25], ["F", "24g", 0, 0.1821, 0.3042]], "relaxed_in": "r²SCAN", "before_relaxation": {"source": "a calculated one from the Alexandria database", "space_group": "Im-3", "cell": {"a": 8.542}, "sites": [["K", "2a", 0, 0, 0], ["Na", "6b", 0, 0.5, 0.5], ["Cd", "8c", 0.25, 0.25, 0.25], ["F", "24g", 0, 0.1823, 0.3042]]}}, "values": {"formation_energy_eV_per_atom": -2.657, "energy_above_hull_meV_per_atom": 28, "cohesive_energy_eV_per_atom": 3.6, "band_gap_eV": 4.03, "gap_is_direct": false, "least_direct_gap_eV": 4.07, "density_g_per_cm3": 4.42, "volume_Å3_per_atom": 14.77, "magnetic_order": "none", "dimensions_of_bonding": 3, "is_polar": false, "nearest_neighbours_Å": {"Cd–F": 2.22, "Na–F": 2.24, "K–F": 2.97}, "neighbours": {"K": "12 F at 2.97 Å [KF₁₂ icosahedron]", "Na": "4 F at 2.24 Å [NaF₄ square, angles 86 to 94°]", "Cd": "6 F at 2.22 Å [CdF₆ octahedron]", "F": "2 Cd at 2.22 Å, 1 Na at 2.24 Å and 1 K at 2.97 Å"}, "shortest_distances_of_other_pairs_Å": {"K–Cd": 3.63, "Na–Cd": 3.63}, "lowest_mixture_of_other_formulas": [{"formula": "CdF2", "space_group": "Fm-3m", "share_of_atoms": 0.45, "formation_energy_eV_per_atom": -2.495, "structure_is_from": "the Materials Project"}, {"formula": "NaF", "space_group": "Fm-3m", "share_of_atoms": 0.3, "formation_energy_eV_per_atom": -2.951, "structure_is_from": "the Materials Project"}, {"formula": "KCdF3", "space_group": "Pnma", "share_of_atoms": 0.25, "formation_energy_eV_per_atom": -2.707, "structure_is_from": "the Materials Project"}], "energy_above_that_mixture_meV_per_atom": 28}, "notes_on_the_results": {"notes": ["Through its 4 F, Na shares corners with 8 Cd. Through its 6 F, Cd shares corners with 6 Na and 6 Cd (Cd–F–Cd 142°). That count leaves out K.", "No moments survive from a start with parallel spins.", "The band gap is indirect, from H to Γ. The least direct gap lies at Γ."]}, "run_times": {"relaxation_and_ground_state": ["The learned potential PET-MAD, first guess at the structure, which DFT may not use (20 atoms): 13 s on 4 vCPUs (AMD EPYC).", "r²SCAN single point, 2 runs (20 atoms): 7 s (5×5×5 k-mesh) and 20 s (32 k-points, spin-polarised) on 4 vCPUs.", "r²SCAN relaxation (20 atoms, 32 k-points, 4 steps): 18 s on 4 vCPUs (Intel Xeon).", "r²SCAN single point with band energies, 2 runs (20 atoms, 32 k-points): 6 s (bands at 4 k-points) and 17 s (bands at 22 k-points) on 4 vCPUs.", "Together these used 5.4 vCPU-minutes."]}}